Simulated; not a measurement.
{"formula": "CrRu3Si2", "space_group": "P4/mmm", "property": "Bader charges", "method": {"name": "r²SCAN, with Bader's analysis of the density", "program": "our DFT code", "known_error": "In our tests on over 100 crystals, our DFT code's and VASP's mean charges of an element differed by 0.01 e in the median, and by about 0.3 e at most, in perchlorates, where our DFT code's match a calculation with all the electrons."}, "notes": ["Sites are numbered by element in the order of the structure's list, and are given only where an element's atoms differ by 0.05 e or more.", "A Bader charge is not an oxidation state: in a salt it's usually smaller, and in an alloy it also counts how the atoms share the space.", "Our own script averages the atoms' charges, and gives any maximum of the density on a bond between two like atoms of a non-metal or metalloid to those atoms.", "Electrons between the atoms, as in an electride, count as an atom's unless the density has a maximum there.", "The remaining notes are on the crystal's structure and ground state.", "r²SCAN puts the magnetic metals Cr, Fe and Co too low in energy beside many of their compounds, so one that has been made can seem unstable, most of all where that element is among its competing phases.", "r²SCAN can give a metal moments that are too large, or that the real one lacks, and can choose the wrong order."], "values": {"mean_charges_e": {"Cr": 0.84, "Ru": -0.83, "Si": 0.83}, "charges_of_unlike_sites_e": {"Ru1": -0.76, "Ru2": -0.87}, "mean_basin_volumes_Å3": {"Cr": 10.1, "Ru": 15.8, "Si": 9.4}}, "structure": {"cell": {"a": 2.905, "c": 9.024}, "sites": [["Cr", "1a", 0, 0, 0], ["Ru", "1d", 0.5, 0.5, 0.5], ["Ru", "2h", 0.5, 0.5, 0.1836], ["Si", "2g", 0, 0, 0.3346]], "relaxed_in": "r²SCAN", "starting_structure": "a calculated one from the Alexandria database"}, "ground_state": {"method": "r²SCAN", "program": "our DFT code", "energy_above_hull_meV_per_atom": 97, "magnetic_order": "antiferromagnetic"}, "run_times": {"this_property": ["Our DFT code, r²SCAN single point with Bader charges (12 atoms, 576 k-points, spin-polarised): 40 s on 16 vCPUs (Intel Xeon)."]}}